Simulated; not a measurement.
{"formula": "TlCuPdCl6", "space_group": "C2", "property": "magnetic ground state among collinear orders", "method": {"name": "r²SCAN+rVV10", "program": "dft", "known_error": "On insulators without a U in our tests, it told rightly whether a magnet has a net moment or is an antiferromagnet in 124 of 135, missed measured ordered moments by 0.4 μB on average, and gave an order to 9 of 22 that really have none. Its competing phases and elements may have used any of our builds. Put on one zero, their energies agreed within 0.13 meV per atom in nine of ten, but about one magnetic run in fifty ended in another state."}, "notes": ["The moments are spins alone, and a site's is that within a sphere whose radius is about 0.4 of its atom's shortest bond.", "A label such as Cl1 counts that element's sites, in the structure's order.", "The values with spin–orbit coupling rest on a further run, with no atom moved and the spins started along c. All the others leave it out.", "r²SCAN binds monovalent Cu in halides too weakly against divalent Cu and the metal, by 0.3 to 0.5 eV for each Cu atom in our tests against measurement. So it makes the real CuCl, CuBr and CuI unstable, and halides with less Cu too stable.", "Without a U, the gap in r²SCAN+rVV10 of a compound with moments on an open d shell can be several times too narrow."], "caution": "Some of these results are doubtful; see the notes after them.", "structure": {"cell": {"a": 6.598, "b": 10.388, "c": 6.855, "beta": 93.9}, "sites": [["Tl", "2a", 0, 0, 0], ["Cu", "2b", 0, 0.6801, 0.5], ["Pd", "2b", 0, 0.3447, 0.5], ["Cl", "4c", 0.124, 0.5141, 0.702], ["Cl", "4c", 0.1565, 0.1931, 0.7095], ["Cl", "4c", 0.1741, 0.8277, 0.69]], "relaxed_in": "r²SCAN+rVV10", "starting_structure": "a calculated one from the Alexandria database"}, "values": {"magnetic_order": "antiferromagnetic", "kind_of_order_is_decided_in_this_method": true, "net_moment_μB_per_formula_unit": 0.0, "site_moments_μB": {"Cu": [0.58, -0.58], "Pd": [0.52, -0.52], "Cl1": [0.06, -0.06], "Cl3": [0.21, -0.21]}, "with_spin_orbit": {"sizes_of_spin_moments_μB": {"Cu": 0.58, "Pd": 0.52, "Cl": {"from": 0.02, "to": 0.2}}}, "without_it_on_the_same_k_points": {"sizes_of_spin_moments_μB": {"Cu": 0.58, "Pd": 0.52, "Cl": {"from": 0.02, "to": 0.21}}}, "list_of_orders": [{"order": "Cu opposed to Pd (spins opposed in all of the Cu–Pd pairs at 3.63 Å and none of the Cu–Cu pairs at 6.61 Å)", "energy_meV_per_magnetic_atom": 0}, {"order": "spins opposed in all of the Cu–Pd pairs at 3.63 Å and all of the Cu–Cu pairs at 6.61 Å (0.5 μB on Cu)", "energy_meV_per_magnetic_atom": 15.5}, {"order": "spins opposed in 2/3 of the Cu–Pd pairs at 3.63 Å and all of the Cu–Cu pairs at 6.61 Å (0.4 μB on Cu)", "energy_meV_per_magnetic_atom": 25}, {"order": "the ground state's order (spins opposed in 1/3 of the Cu–Pd pairs at 3.63 Å and none of the Cu–Cu pairs at 6.61 Å)", "energy_meV_per_magnetic_atom": 28}]}, "ground_state": {"method": "r²SCAN+rVV10", "program": "dft", "energy_above_hull_meV_per_atom": 81}, "notes_on_the_results": {"notes": ["By their coarse meshes of k-points, the list's energies can be several meV off.", "The crystal's relaxation began in space group P312 with 9 atoms in the primitive cell, and didn't keep that symmetry.", "Spins are opposed in all of the Cu–Pd pairs at 3.48 Å and in none at 3.72 Å. The spins form (010) layers 1.7 to 3.5 Å apart, two up and two down.", "This is the lowest state found from nine collinear starts. The list's distances and energies, per Cu or Pd atom, are from rougher runs with fewer k-points, on the structure to which parallel spins first relaxed. With the two compared states relaxed and with the full k-points, this state lies 14.0 meV per Cu or Pd atom below the state that parallel spins led to. The order that is lowest in the list ends 14.0 meV per Cu or Pd atom above this one. Some spins of a parallel start turned over by themselves, so there is no relaxed parallel state to compare with. The list leaves out further states, from +26 up. In the list, the states at 0, +25 and +28 are metals.", "This order ends lower than in the list, after a relaxation that strains the crystal by up to 7.6% and shifts atoms by up to 0.16 Å.", "The state that parallel spins led to gains 85 meV per Cu or Pd atom by a distortion that changes the crystal's symmetry, to which an opposed order led, and the comparison allows for that."]}}